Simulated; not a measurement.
{"formula": "LaAuOSe", "space_group": "P2_1", "property": "Mössbauer parameters", "of": {"nucleus": "197Au"}, "method": {"name": "r²SCAN+rVV10", "program": "dft", "known_error": "Those of linear gold(I) were 11 to 38% too small, and those of square-planar gold(III) up to 1.9 mm/s off, most of all where the measured one is near zero."}, "notes": ["Spin–orbit coupling is left out, which can move the gradients at and beside Au. In our tests it moved some heavy elements' by next to nothing, and Bi's in Bi₂Se₃ by over half.", "The remaining notes are on the crystal's structure and ground state.", "In our tests on compounds of Rh, Ir, Pd, Pt or Au with oxygen or a halogen, the gap in r²SCAN+rVV10 was typically 30 to 50% narrower than HSE06's, which may itself be too wide."], "caution": "The crystal's structure or ground state is in some doubt; see the notes after the results.", "values": {"sites": {"Au1": {"isomer_shift_mm_per_s": null, "quadrupole_splitting_mm_per_s": -4.42, "Vzz_1e21_V_per_m2": -40.1, "asymmetry": 0.49, "Vzz_axis": "towards a neighbouring Se"}, "Au2": {"isomer_shift_mm_per_s": null, "quadrupole_splitting_mm_per_s": -3.64, "Vzz_1e21_V_per_m2": -33.2, "asymmetry": 0.46, "Vzz_axis": "at 16° to its shortest bond (to Se)"}}}, "structure": {"cell": {"a": 5.847, "b": 5.878, "c": 10.209, "beta": 92.27}, "sites": [["La", "2a", 0.0077, -0.0013, 0.1185], ["La", "2a", 0.497, 0.0004, 0.8855], ["Au", "2a", 0.2092, 0.2091, 0.6435], ["Au", "2a", 0.3748, 0.5399, 0.484], ["O", "2a", 0.2487, 0.2478, -0.0022], ["O", "2a", 0.2462, 0.7508, -0.0017], ["Se", "2a", 0.0888, 0.4462, 0.308], ["Se", "2a", 0.4983, 0.5192, 0.7192]], "relaxed_in": "r²SCAN+rVV10", "starting_structure": "a calculated one from the Open Quantum Materials Database"}, "ground_state": {"method": "r²SCAN+rVV10", "program": "dft", "energy_above_hull_meV_per_atom": 92, "magnetic_order": "none"}, "notes_on_the_results": {"notes": ["The parameters are for atoms at rest. Velocities are for the γ ray of 77.3 keV. The splitting has the sign of eQVzz, for the ground level's tabulated quadrupole moment Q of +547 mb (Stone, IAEA, INDC(NDS)-0833, 2021). A site's number counts its element's sites in the structure's order.", "At Au1 the isomer shift comes out as +2.24 mm/s.", "At Au2 the isomer shift comes out as +0.55 mm/s.", "By Löwdin's projections in the DFT code, Au1's d orbitals hold 9.68 electrons, and dxy + dx²−y² − (dxz + dyz)/2 − dz² is +0.14, with z along the axis of Vzz; Au2's d orbitals hold 9.72 electrons, and dxy + dx²−y² − (dxz + dyz)/2 − dz² is +0.16, with z along the axis of Vzz. These counts move charge from anions to cations, so they compare only between sites with like neighbours, and to about 0.03 electron. A positive imbalance makes Vzz more positive, but uneven p orbitals, which aren't counted, often outweigh it.", "The isomer shift is against a source in Pt, from the density at the nucleus by a straight line that is fitted to the measured shifts of 12 sites. It misses those by nearly a fifth of their range, so the shift isn't given as a value.", "The remaining notes are on the crystal's structure and ground state.", "The crystal's relaxation moved far from the starting structure.", "Another structure of this formula, one from OQMD in space group Cmme, lies 89 meV per atom below the crystal.", "We don't give the band gap with spin–orbit coupling, which is in doubt."]}, "run_times": {"this_property": ["r²SCAN+rVV10 single point with electric field gradients (16 atoms, 120 k-points): 1.9 min on 4 vCPUs (Intel Xeon).", "r²SCAN+rVV10 single point (16 atoms, 120 k-points): 31 s on 16 vCPUs (AMD EPYC).", "Together these used 16 vCPU-minutes."]}}